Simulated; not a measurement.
{"formula": "SrIrZnSn", "space_group": "R3m", "property": "electric field gradients and quadrupole couplings", "method": {"name": "r²SCAN", "program": "dft", "known_error": "These runs use's own PAW data, which differ from the ground state's."}, "notes": ["The gradients are for atoms at rest. Vzz is the tensor's principal value of largest size. A coupling is the size of eQVzz/h, for the isotope's tabulated quadrupole moment Q (Stone, IAEA, INDC(NDS)-0833, 2021).", "Spin–orbit coupling is left out, which can move the gradients at and beside Ir and Sn. In our tests it moved some heavy elements' by next to nothing, and Bi's in Bi₂Se₃ by over half."], "caution": "Some of these results are doubtful; see the notes after them.", "structure": {"cell": {"a": 4.437, "c": 16.996}, "sites": [["Sr", "3a", 0, 0, 0], ["Ir", "3a", 0, 0, 0.1928], ["Zn", "3a", 0, 0, 0.5432], ["Sn", "3a", 0, 0, 0.8043]], "relaxed_in": "r²SCAN", "starting_structure": "a calculated one from the Alexandria database"}, "values": {"sites": {"Sr": {"Vzz_1e21_V_per_m2": -7.54, "asymmetry": 0.0, "isotope": "87Sr", "quadrupole_coupling_size_MHz": 55.6, "highest_NQR_line_MHz": 9.27}, "Ir": {"Vzz_1e21_V_per_m2": 26.5, "asymmetry": 0.0, "Vzz_axis": "along c", "isotope": "191Ir", "quadrupole_coupling_size_MHz": 523, "highest_NQR_line_MHz": 262}, "Zn": {"Vzz_1e21_V_per_m2": 10.9, "asymmetry": 0.0, "isotope": "67Zn", "quadrupole_coupling_size_MHz": 32.1, "highest_NQR_line_MHz": 9.63}, "Sn": {"Vzz_1e21_V_per_m2": 2.75, "asymmetry": 0.0}}}, "ground_state": {"method": "r²SCAN", "program": "dft", "energy_above_hull_meV_per_atom": 78, "magnetic_order": "none"}, "notes_on_the_results": {"notes": ["By Löwdin's projections in the DFT code, Ir's d orbitals hold 8.39 electrons, and dxy + dx²−y² − (dxz + dyz)/2 − dz² is −0.11, with z along the axis of Vzz. These counts move charge from anions to cations, so they compare only between sites with like neighbours, and to about 0.03 electron. A positive imbalance makes Vzz more positive, but uneven p orbitals, which aren't counted, often outweigh it.", "The gradient at Ir is less sure than the known error says.", "At Sr, Zn and Sn, a coarser mesh of k-points may change the gradient by up to a quarter, or by 0.04 × 10²¹ V/m² where it is small."]}, "run_times": {"this_property": ["r²SCAN single point with electric field gradients (4 atoms, 12,800 k-points): 4.7 min on 4 vCPUs (Intel Xeon).", "r²SCAN single point with electric field gradients on a coarser k-mesh as a check (4 atoms, 5,324 k-points): 1.9 min on 4 vCPUs (Intel Xeon).", "r²SCAN single point (4 atoms, 2,560 k-points): 42 s on 4 vCPUs (AMD EPYC).", "Together these used 29 vCPU-minutes."]}}